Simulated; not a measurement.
{"formula": "Mg6SnO8", "space_group": "Fm-3m", "property": "electronic permittivity and Born charges", "method": {"name": "HSE06 perturbation theory, with the ions held, on the structure from r²SCAN", "program": "dft", "known_error": "In our tests of HSE06 on 19 crystals without moments, the electronic permittivity was typically 2% from the measured one, and at worst 35% too low."}, "notes": ["The indices and the reflectance, at normal incidence, hold well below the gap and above the vibrations, and the polarisability is by Clausius and Mossotti's relation.", "Tensors have x along a and y in the plane of a and b, and a Born tensor is that of the atom at its site's listed position, with a row for each direction of the field. An element's sites are numbered in the structure's order.", "The structure's stability wasn't tested in HSE06.", "The values leave out spin–orbit coupling.", "The remaining notes are on the crystal's structure and ground state.", "The gap in r²SCAN is typically 20 to 30% too narrow, by our tests."], "structure": {"cell": {"a": 8.537}, "sites": [["Mg", "24d", 0, 0.25, 0.25], ["Sn", "4a", 0, 0, 0], ["O", "8c", 0.25, 0.25, 0.25], ["O", "24e", 0.2391, 0, 0]], "relaxed_in": "r²SCAN", "starting_structure": "a guess, made by putting other elements into a known structure and scaling its cell"}, "values": {"electronic_permittivity": 3.03, "refractive_index": 1.74, "principal_refractive_indices": [1.74, 1.74, 1.74], "birefringence": 0.0, "reflectance_below_the_gap": 0.073, "electronic_polarisability_Å3_per_formula_unit": 15.0, "electronic_permittivity_tensor": [[3.03, 0, 0], [0, 3.03, 0], [0, 0, 3.03]], "born_charges_e": [{"site": "Mg", "mean": 2.02, "tensor": [[2.02, 0, 0], [0, 2.02, 0.43], [0, 0.43, 2.02]]}, {"site": "Sn", "mean": 3.35}, {"site": "O1", "mean": -1.98}, {"site": "O2", "mean": -1.92, "tensor": [[-1.91, 0, 0], [0, -1.92, 0], [0, 0, -1.92]]}]}, "ground_state": {"method": "r²SCAN", "program": "dft", "energy_above_hull_meV_per_atom": 64, "magnetic_order": "none"}, "run_times": {"this_property": ["HSE06 single point (15 atoms, 16 k-points): 9 s on 16 vCPUs (AMD EPYC).", "HSE06 DFPT permittivity and Born charges with their ground state (15 atoms, 16 k-points, 32-point k-mesh for the field's response in a reduced basis, 2×2×2 k-mesh for the exact exchange in that response): 6.0 min on 16 vCPUs (AMD EPYC).", "Together these used 98 vCPU-minutes."]}}